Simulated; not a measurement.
{"defect": "interstitial O", "place": "0.4 Å into the amorphous Al₂O₃ from interface 2, the C face, (000-1), of 4H-SiC under Al₂O₃", "stack": "Al₂O₃ on 4H-SiC(0001)", "series": ["interstitial O in a stack of Al₂O₃ on 4H-SiC(0001), by its depth at interface 2, the C face, (000-1), of 4H-SiC under Al₂O₃"], "model": "The clean cell has 285 atoms and is 11.1 × 11.1 Å in the plane. It repeats 12 Å of 4H-SiC and 12 Å of amorphous Al₂O₃, with no vacuum. The cell is a periodic stack of 12 Å of 4H-SiC(0001), at its own r²SCAN lattice in the plane, and 12 Å of amorphous Al₂O₃, of about 3.1 g/cm³. The channel's two faces have 13 Si–O, 7 C–Al, 6 C–O, 2 C–H and 2 Si–H bonds. The film has just enough oxygen to close every shell. The learned potentials NEP89 and PET-MAD melted the film and cooled it over about 90 ps, with restraints that kept the faces' chosen bonds, the layers and a small dipole, and kept it from crystallising. It was chosen from several such quenches for a clean gap and a weak field in the channel, in r²SCAN. r²SCAN made and undid 12 defects in it, to let it settle, and relaxed its atoms and its period. A real interface has many local structures, and this is only one model. The disorder of so small a cell leaves a built-in field of about 0.9 V/nm in the film, in HSE06, which shifts its levels with depth.", "method": "Plane-wave PAW DFT in our DFT code, with waves that fade out about a cutoff of 510 eV and end at 561, the one k-point (¼, ¼, ¼) and 0.01 eV of Gaussian smearing. The meta-GGA r²SCAN and the screened hybrid HSE06 each relaxed all the atoms, at a fixed lattice. The learned potential PET-MAD, which knows no charge, relaxed 76 starts near this site and proposed 31 forms. Rough neutral single points, and then the relaxed states' orbitals, suggested which charges could be stable with the Fermi level between about -1.6 and 3.4 eV on HSE06's scale below. No charge past ±4 was tried, nor past ±2 in a cell that differs from the clean one only by an O atom or an added H. r²SCAN relaxed the likeliest forms, and some that were built by rule, with the charge +2, +1, 0, −1 or −2. In each charge that it held, it also relaxed any new form among the lowest two that another learned potential found from those forms and 32 or more distortions. That search had two rounds, whose starts and forms are counted together, repeats included. The second had more and other distortions, and handed up to twice as many forms to r²SCAN. In the end each charge's Gaussian was moved across the layers from the defect's centre, by its fitted dipole over that charge and by 4 Å at most. The dipole was fitted again there, and that correction is the one used unless it gave a lower energy. The forms were then ranked again. HSE06 relaxed the lowest of them and further starts, with the charge +2, +1, 0, −1 or −2. Each charge's lowest state was then solved again, in every functional, with a free spin and a search for lower electronic states. A charge counts only if it stays at the defect. Its periodic images are removed by this study's own solution of Komsa and Pasquarello's model, with a Gaussian charge and a fitted dipole between layers of calculated permittivity, lined up at the far atoms. As a check, HSE06 relaxed each state again in a cell of twice the area, without that search. A layer's band edges are calculated apart, in the same functional on a k-mesh, and lined up by the potential at its inner atoms. They are the bulk material's, and lack a thin layer's confinement, though a monolayer's are those of the lone sheet. A crystal's have r²SCAN's shift from spin–orbit coupling, which nothing else has, and a glass's lie in the tails of its bands. No energy has vibrations or temperature.", "known_errors": "Against 10 measured levels of dangling bonds at Si and SiC under SiO₂, HSE06 was 0.58 eV off on average (28% of the gap). That failed our check, as it did no better between like cases than predicting no change. On Si its +1/0 levels were on average 0.31 eV too low (28%), and its 0/−1 levels 0.13 eV too high (12%). On SiC those of a C adatom over a second-layer C, which may not be the measured centre, were 2.01 eV too high (62%). On the hollow site, which was tried afterwards, its +1/0 level was 0.43 eV too low (13%), and its 0/−1 level 0.92 eV too high (28%). Against 46 measured levels of main-group defects in bulk crystals, placed in the middle of such stacks' channels, HSE06 gave a value for 43, and was 0.13 eV off on average (7% of the gap). That missed our marks, but beat predicting no change between like cases. Against 24 measured levels of transition metals placed likewise, HSE06 was 0.18 eV off on average (13% of the gap). That passed our check. Against 9 measured levels in insulators, which are less surely assigned, HSE06 gave a value for 7, and was 0.54 eV off on average (8% of the insulator's calculated gap), mostly too low. That missed our marks, but beat predicting no change between like cases. Against 36 measured valence offsets at insulators, HSE06 was 0.73 eV off on average (36% of their size), mostly too low. That missed our marks, but beat predicting no change between like cases. HSE06's isotropic hyperfine couplings were a median of 22% from 9 measured ones. That missed our marks, but beat predicting no change between like cases. This stack's HSE06 barrier for holes from 4H-SiC into amorphous Al₂O₃, at its (0001) face, is 0.25 eV (14%) under one laboratory's measurement. This stack's HSE06 barrier for electrons from 4H-SiC into amorphous Al₂O₃, at its (0001) face, is 0.89 eV (57%) under one laboratory's measurement. A 4×4 k-mesh moved r²SCAN's formation energies of seven defects by up to 0.03 eV (about 1%) in a stack on Si that is 12 Å wide, and a Si vacancy's by 0.18 eV (about 5%) in one of 11 Å. The search for forms had one round unless the method says two, and it can miss a lower one, above all in a glass. After one round, a harder search put some charge over 0.1 eV lower in r²SCAN in 18 of 70 random defects, by 0.55 eV on average (19% of those formation energies) and up to 1.3. After two, a third round did so in 8 of 50 others, by 0.47 eV on average (23% of those formation energies) and up to 1.0. A state with fewer than two unpaired electrons had our DFT code's light search for lower electronic states, and its standard one lowered none of 180 such states. In 139 defects, VASP's r²SCAN levels on the same structures differed by 0.02 eV on average (0.8% of the first layer's HSE06 gap).", "notes": ["In HSE06's charge −1 and −2 the stack has rebonded well beyond the defect, and an atom over 5 Å away has moved by over 1 Å. Its energy and levels include that rearrangement.", "In HSE06's charge −1 and −2 one of the interface's own C–O bonds has broken (C2–O167), which takes up to two electrons. A level that breaks it may be the stack's own, and not the defect's.", "In a cell of twice the area, charge −1 and −2 relaxed to other bonds, which is part of its change there.", "The defect may have further levels in its own layer's wider gap, since a charge whose orbital lies in the bands of 4H-SiC can't be kept on it here.", "In charge +2 it lies 0.9 Å into the 4H-SiC from interface 2, the C face, (000-1), of 4H-SiC under Al₂O₃.", "In HSE06 the conduction band of amorphous Al₂O₃ reaches into the gap of 4H-SiC, to 3.03 eV, so a level or a Fermi level over that lies in that band.", "At a level outside the gap of 4H-SiC, one of the two charges would in time give its carrier to those bands. It stays at the defect here, since this thin cell's gap is wider or its own atoms hold it."], "conventions": "Edges, levels and orbitals count from each functional's own valence edge of 4H-SiC, where that layer comes nearest to the defect. A formation energy has the Fermi level there, and exchanges atoms with O₂ molecules. Atoms keep their numbers in the clean stack. The near atoms' places count from the defect's centre, with z across the layers. Each is at its periodic image nearest that, so a bond may cross the cell's edge. An IAO charge is an atom's charge in our DFT code's intrinsic atomic orbitals. A distortion includes any shift of whole layers against each other, which so small a cell can exaggerate.", "band_edges_eV": {"HSE06": {"4H-SiC": {"valence": 0.0, "conduction": 3.13}, "amorphous Al₂O₃": {"conduction": 3.03}}, "HISS": {"4H-SiC": {"valence": 0.0, "conduction": 3.67}, "amorphous Al₂O₃": {"valence": -2.74, "conduction": 3.77}}, "TASK": {"4H-SiC": {"valence": 0.0, "conduction": 2.96}, "amorphous Al₂O₃": {"valence": -2.22, "conduction": 3.9}}, "r²SCAN": {"4H-SiC": {"valence": 0.0, "conduction": 2.6}, "amorphous Al₂O₃": {"valence": -1.97, "conduction": 2.4}}, "G₀W₀ from HSE06, in the bulk crystal, on HSE06's scale, with no like correction to the defect's levels": {"known_error": "G₀W₀'s edges aren't shown to be better than the hybrids'. It has no vertex terms or vibrations, its gap of Si is 1.41 eV, or 26% over the 1.12 measured at room temperature, and a start from r²SCAN made seven crystals' gaps 6 to 15% narrower.", "4H-SiC": {"valence": -0.68, "conduction": 3.01}}}, "lowest held charges as the Fermi level rises through the gap of 4H-SiC": {"HSE06": ["+2", "0", "−2"], "HISS": ["+2", "0", "−2"], "r²SCAN": ["0", "−2"]}, "charge_transition_levels": [{"charges": "+2/+1", "eV": {"HSE06": 0.84, "HISS": 1.17, "TASK": 0.31, "r²SCAN": 0.27}, "against 4H-SiC": {"in the gap": ["HSE06", "HISS", "TASK", "r²SCAN"]}, "in_HSE06": {"both_charges_can_be_the_lowest": false, "mass_weighted_distortion_angstrom_root_u": 7.1, "note": "The two charges differ in their bonds, so the distortion and any relaxation energy include that rebonding, which may have a barrier.", "from the edges of 4H-SiC, eV": {"over_valence": 0.84, "under_conduction": 2.29}, "from the edges of amorphous Al₂O₃, eV": {"over_valence": 3.25, "under_conduction": 2.19}, "at the fixed atoms of charge +2": {"vertical_level_eV": 2.39}, "eV in a cell of twice the area": 0.74}}, {"charges": "+2/0", "eV": {"HSE06": 0.2, "TASK": -0.12, "r²SCAN": -0.21}, "against 4H-SiC": {"in the gap": ["HSE06", "HISS"], "under the valence edge": ["TASK", "r²SCAN"]}, "in_HSE06": {"both_charges_can_be_the_lowest": true, "mass_weighted_distortion_angstrom_root_u": 15.1, "note": "The two charges differ in their bonds, so the distortion and any relaxation energy include that rebonding, which may have a barrier.", "from the edges of 4H-SiC, eV": {"over_valence": 0.2, "under_conduction": 2.93}, "from the edges of amorphous Al₂O₃, eV": {"over_valence": 2.61, "under_conduction": 2.83}, "eV in a cell of twice the area": 0.16}}, {"charges": "+1/0", "against 4H-SiC": {"under the valence edge": ["HSE06", "HISS", "TASK", "r²SCAN"]}, "in_HSE06": {"both_charges_can_be_the_lowest": false, "mass_weighted_distortion_angstrom_root_u": 13.5, "note": "The two charges differ in their bonds, so the distortion and any relaxation energy include that rebonding, which may have a barrier.", "from the edges of 4H-SiC, eV": {"under_conduction": 3.57}, "from the edges of amorphous Al₂O₃, eV": {"over_valence": 1.97, "under_conduction": 3.47}, "at the fixed atoms of charge +1": {"vertical_level_eV": 1.38, "relaxation_energy_eV": 1.82}, "eV in a cell of twice the area": -0.43}}, {"charges": "0/−1", "eV": {"HSE06": 1.74, "HISS": 2.45, "r²SCAN": 0.89}, "against 4H-SiC": {"in the gap": ["HSE06", "HISS", "TASK", "r²SCAN"]}, "in_HSE06": {"both_charges_can_be_the_lowest": false, "mass_weighted_distortion_angstrom_root_u": 11.6, "note": "The two charges differ in their bonds, so the distortion and any relaxation energy include that rebonding, which may have a barrier.", "from the edges of 4H-SiC, eV": {"over_valence": 1.74, "under_conduction": 1.39}, "from the edges of amorphous Al₂O₃, eV": {"over_valence": 4.15, "under_conduction": 1.29}, "eV in a cell of twice the area": 1.78}}, {"charges": "0/−2", "eV": {"HSE06": 1.09, "HISS": 1.46, "TASK": 0.59, "r²SCAN": 0.6}, "against 4H-SiC": {"in the gap": ["HSE06", "HISS", "TASK", "r²SCAN"]}, "in_HSE06": {"both_charges_can_be_the_lowest": true, "mass_weighted_distortion_angstrom_root_u": 11.9, "note": "The two charges differ in their bonds, so the distortion and any relaxation energy include that rebonding, which may have a barrier.", "from the edges of 4H-SiC, eV": {"over_valence": 1.09, "under_conduction": 2.04}, "from the edges of amorphous Al₂O₃, eV": {"over_valence": 3.5, "under_conduction": 1.94}, "eV in a cell of twice the area": 1.15}}, {"charges": "−1/−2", "eV": {"HISS": 0.46, "TASK": 0.31, "r²SCAN": 0.31}, "against 4H-SiC": {"in the gap": ["HSE06", "HISS", "TASK", "r²SCAN"]}, "in_HSE06": {"both_charges_can_be_the_lowest": false, "mass_weighted_distortion_angstrom_root_u": 1.4, "from the edges of 4H-SiC, eV": {"under_conduction": 2.69}, "from the edges of amorphous Al₂O₃, eV": {"over_valence": 2.85, "under_conduction": 2.59}, "at the fixed atoms of charge −1": {"vertical_level_eV": 1.05}, "eV in a cell of twice the area": 0.52}}], "U = E(q+1) + E(q−1) − 2E(q), in eV, by q": {"−1": {"HSE06": -1.3, "HISS": -1.98, "r²SCAN": -0.59}}, "charge_states": [{"charge": "+2", "formation_energy_eV": {"HSE06": -2.49, "HISS": -3.19, "r²SCAN": -1.72}, "in_HSE06": {"net_spin_moment_mu_B": 0, "atoms": [{"atom": "O286", "bonds_angstrom": {"C1": 1.349, "Si16": 1.807, "Si30": 1.87}, "bond_angles_degrees": [105.9, 118.1, 131.4], "iao_charge": -0.54}, {"atom": "C1", "bonds_angstrom": {"O166": 1.213, "O286": 1.349, "Si20": 1.874}, "bond_angles_degrees": [115.4, 117.1, 127.4], "iao_charge": 0.32, "iao_charge_in_the_clean_stack": -0.55}, {"atom": "Si16", "bonds_angstrom": {"C13": 1.805, "O286": 1.807, "C31": 1.841, "C2": 1.868}, "bond_angles_degrees": [94.5, 103.6, 108.2, 112.7, 116.7, 119.4], "iao_charge": 1.2, "iao_charge_in_the_clean_stack": 1.04}, {"atom": "Si30", "bonds_angstrom": {"C9": 1.821, "C45": 1.841, "O286": 1.87, "C15": 1.89}, "bond_angles_degrees": [92.0, 103.1, 110.4, 111.6, 116.0, 120.9], "iao_charge": 1.16, "iao_charge_in_the_clean_stack": 1.03}, {"atom": "O239", "bonds_angstrom": {"Al210": 1.809, "Al267": 1.886, "Al251": 1.952}, "bond_angles_degrees": [91.9, 111.2, 126.4], "iao_charge_in_the_clean_stack": -0.89}, {"atom": "Al255", "bonds_angstrom": {"O252": 1.786, "O240": 1.787, "O262": 1.845, "O272": 1.867, "O227": 2.097}, "iao_charge": 1.31, "iao_charge_in_the_clean_stack": 1.29}], "new_bonds_angstrom": {"C1–O286": 1.35, "Si16–O286": 1.81, "Si30–O286": 1.87, "O239–Al251": 1.95}, "broken_bonds_angstrom": {"C1–Si16": 2.72, "C1–Si30": 2.59, "O239–Al255": 2.66}, "largest_move_of_a_host_atom_angstrom": {"within 5 Å": 0.8, "beyond": 0.64}, "localised_orbitals": [{"eV": 2.05, "spin": "both", "filling": 0.0, "share_on_the_near_atoms": 0.82, "largest_shares": {"C1": 0.43, "O166": 0.19}}], "included_correction_for_periodic_images_eV": 0.38, "near_atoms_angstrom": {"C13": [-0.02, 1.29], "Al261": [0.33, 1.29, -0.48], "O266": [-1.29, 1.64, -1.2], "Si16": [1.22, -0.66, 1.99], "Si25": [-1.74, -0.17, 1.86], "O286": [-2.17, 1.38], "O225": [1.32, 1.18, -1.97], "O229": [-0.88, -1.89, -1.96], "O168": [1.84, 2.27, 0.03], "Si28": [2.07, 2.12], "Al280": [-2.88, 0.92, -0.7], "C9": [-2.19, -1.9, 1.17], "O167": [3.18, -0.24, -0.06], "Al245": [-2.26, -2.11, -0.85], "C2": [2.97, -0.45, 1.38], "O166": [1.12, -3.16, -0.45], "C1": [1.22, -3.08, 0.76], "Al251": [0.59, -2.85, -2.38], "Si30": [-1.07, -3.1, 1.96], "Al263": [3.6, -1.57, -1.17], "C31": [-0.91, 3.82], "Al267": [-1.35, -1.44, -3.75], "C45": [-3.14, 3.79], "O239": [-0.01, -2.68, -4.23], "Si20": [2.28, -4.14, 1.88], "C15": [-1.12, -4.86, 1.27], "O227": [0.17, -4.62, -2.31], "O240": [-0.7, 4.02, -3.86], "Al210": [0.97, -5.63], "O262": [-1.79, -4.79, -3.68], "Al255": [-0.13, -5.34, -4.26], "O252": [1.62, -5.19, -4.6], "O272": [-0.76, 5.41, -6.08]}}, "change of HSE06's formation energy in a cell of twice the area, eV": 0.03, "higher_forms_without_the_electronic_search": {"r²SCAN": [{"eV_higher": 0.12, "net_spin_moment_mu_B": 0, "new_bonds_angstrom": {"Si16–O286": 1.71, "O239–Al251": 1.99}, "broken_bonds_angstrom": {"C1–Si16": 2.74, "C1–Si30": 2.64, "O239–Al255": 2.64}}]}}, {"charge": "+1", "formation_energy_eV": {"HSE06": -1.65, "HISS": -2.02, "r²SCAN": -1.45}, "in_HSE06": {"net_spin_moment_mu_B": 1, "atoms": [{"atom": "O286", "bonds_angstrom": {"C1": 1.316, "Si16": 1.659}, "bond_angles_degrees": [129.3], "iao_charge": -0.54}, {"atom": "C1", "bonds_angstrom": {"O286": 1.316, "O166": 1.34, "Si20": 1.948, "Si30": 2.049}, "bond_angles_degrees": [104.9, 106.7, 106.8, 107.9, 112.9, 117.8], "iao_charge": 0.06, "iao_charge_in_the_clean_stack": -0.55}, {"atom": "Si16", "bonds_angstrom": {"O286": 1.659, "C13": 1.816, "C2": 1.855, "C31": 1.871}, "bond_angles_degrees": [93.9, 94.3, 107.8, 115.1, 121.1, 123.5], "iao_charge_in_the_clean_stack": 1.04}], "new_bonds_angstrom": {"C1–O286": 1.32, "Si16–O286": 1.66, "O166–Al249": 2.01}, "broken_bonds_angstrom": {"C1–Si16": 2.69}, "largest_move_of_a_host_atom_angstrom": {"within 5 Å": 0.95, "beyond": 0.18}, "hirshfeld_spins": {"C1": 0.22, "O286": 0.15, "O166": 0.12}, "hyperfine_couplings_MHz": [{"atom": "O286", "isotope": "O-17", "isotropic": -20.4, "principal_values": [-76.2, 7.4, 7.5]}, {"atom": "C1", "isotope": "C-13", "isotropic": 3.5, "principal_values": [-29.8, -27.3, 67.8]}, {"atom": "O166", "isotope": "O-17", "isotropic": -13.2, "principal_values": [-55.8, 8.0, 8.3]}, {"atom": "Si20", "isotope": "Si-29", "isotropic": -19.8, "principal_values": [-48.2, -6.3, -4.7]}], "localised_orbitals": [{"eV": 1.08, "spin": "down", "filling": 0.0, "share_on_the_near_atoms": 0.73, "largest_shares": {"C1": 0.22, "O286": 0.13, "Si30": 0.11}}], "near_atoms_angstrom": {"C13": [0.03, 0.49, 1.31], "Al261": [0.33, 1.31, -0.47], "O286": [1.08, -1.76, 0.77], "O266": [-1.27, 1.66, -1.22], "Si16": [1.35, -0.59, 1.92], "Si25": [-1.66, -0.19, 1.85], "O225": [1.3, 1.16, -1.98], "O229": [-0.85, -1.95], "O168": [1.86, 0.02], "Si28": [0.42, 2.09, 2.13], "C9": [-2.06, -1.94, 1.15], "Al280": [-2.85, 0.92, -0.72], "Al245": [-2.24, -2.12, -0.88], "O167": [3.27, -0.16, -0.02], "C1": [-3.05, 0.93], "C2": [3.12, -0.31], "O166": [0.88, -3.59, -0.3], "Si30": [-3.24, 1.87], "Al263": [3.6, -1.09], "C31": [1.32, -0.93, 3.76], "Si20": [-4.07, 1.94]}}, "change of HSE06's formation energy in a cell of twice the area, eV": -0.08, "higher_forms_without_the_electronic_search": {"r²SCAN": [{"eV_higher": 0.55, "net_spin_moment_mu_B": 1, "new_bonds_angstrom": {"C1–O286": 1.42, "Si16–O286": 1.77, "Si30–O286": 1.79, "O239–Al251": 2.11}, "broken_bonds_angstrom": {"C1–Si16": 2.6, "C1–Si30": 2.7, "O239–Al255": 2.59}}]}}, {"charge": "0", "in_HSE06": {"net_spin_moment_mu_B": 0, "atoms": [{"atom": "O286", "bonds_angstrom": {"C13": 1.453, "Al261": 1.717}, "bond_angles_degrees": [109.0], "iao_charge": -0.68}, {"atom": "C13", "bonds_angstrom": {"O286": 1.453, "Si16": 1.852, "Si25": 1.882, "Si28": 1.913}, "bond_angles_degrees": [102.9, 103.1, 108.8, 110.8, 113.1, 117.9], "iao_charge": -0.58, "iao_charge_in_the_clean_stack": -1.08}, {"atom": "Al261", "bonds_angstrom": {"O286": 1.717, "O225": 1.763, "O266": 1.769, "O168": 1.839}, "bond_angles_degrees": [84.4, 98.7, 107.9, 108.8, 113.0, 142.7], "iao_charge": 1.31, "iao_charge_in_the_clean_stack": 1.19}, {"atom": "Al263", "bonds_angstrom": {"O167": 1.751, "O174": 1.774, "O171": 1.79, "O166": 1.816}, "bond_angles_degrees": [85.0, 95.1, 108.0, 115.2, 123.6, 127.0], "iao_charge": 1.4, "iao_charge_in_the_clean_stack": 1.36}, {"atom": "O283", "bonds_angstrom": {"Al214": 1.699, "Al188": 1.744}, "bond_angles_degrees": [162.9]}], "new_bonds_angstrom": {"C13–O286": 1.45, "O166–Al263": 1.82, "Al261–O286": 1.72}, "broken_bonds_angstrom": {"C13–Al261": 2.59, "Al263–O283": 3.41}, "largest_move_of_a_host_atom_angstrom": {"within 5 Å": 1.03, "beyond": 0.59}, "included_correction_for_periodic_images_eV": -0.01, "near_atoms_angstrom": {"O286": [0.0, 0.0, 0.0], "C13": [0.0, 0.21, 1.44], "Al261": [0.31, 1.5, -0.78], "Si16": [1.29, -0.98, 2.03], "Si25": [-1.75, -0.29, 1.93], "O266": [-1.33, 1.88, -1.31], "O166": [1.13, -2.6, -0.12], "O168": [1.82, 2.25], "Si28": [0.42, 1.95, 2.09], "O225": [1.31, 1.33, -2.22], "O229": [-1.9, -2.07], "Al280": [-2.83, 0.99, -0.73], "C9": [-2.12, -1.99, 1.19], "Al245": [-2.26, -2.01, -0.84], "C1": [0.89, -2.71, 1.35], "O167": [3.26, -0.29, -0.09], "Al263": [2.71, -1.86, -0.63], "O174": [1.92, -1.65, -2.2], "Al214": [4.58, 1.09, -0.66], "O171": [3.71, -3.24, -0.11], "Al188": [-4.59, -0.77, -2.76], "O283": [5.34, 0.01, -1.73]}}, "change of HSE06's formation energy in a cell of twice the area, eV": -0.07, "higher_forms_without_the_electronic_search": {"r²SCAN": [{"eV_higher": 0.43, "net_spin_moment_mu_B": 0, "new_bonds_angstrom": {"C13–O286": 1.49, "Al261–O286": 1.72}, "broken_bonds_angstrom": {"C13–Al261": 2.54}}, {"eV_higher": 1.08, "net_spin_moment_mu_B": 0, "new_bonds_angstrom": {"C1–O286": 1.38, "Si16–O286": 1.64, "O166–Al249": 1.94}, "broken_bonds_angstrom": {"C1–Si16": 2.65}}]}}, {"charge": "−1", "in_HSE06": {"net_spin_moment_mu_B": 1, "atoms": [{"atom": "O286", "bonds_angstrom": {"C13": 1.399, "Al261": 1.749}, "bond_angles_degrees": [115.8], "iao_charge": -0.61}, {"atom": "C2", "bonds_angstrom": {"Si16": 1.814, "Si17": 1.848, "Si18": 1.883, "Al263": 2.047}, "bond_angles_degrees": [98.3, 101.2, 106.8, 109.0, 110.0, 130.4], "iao_charge": -1.11, "iao_charge_in_the_clean_stack": -0.58}, {"atom": "O167", "bonds_angstrom": {"Al214": 1.78, "Al263": 1.796, "Al277": 2.031}, "bond_angles_degrees": [95.7, 130.1, 133.8], "iao_charge": -0.9, "iao_charge_in_the_clean_stack": -0.64}, {"atom": "C13", "bonds_angstrom": {"O286": 1.399, "Si25": 1.894, "Si16": 1.927, "Si28": 1.95}, "bond_angles_degrees": [105.9, 106.3, 107.8, 110.3, 113.0, 113.6], "iao_charge": -0.48, "iao_charge_in_the_clean_stack": -1.08}, {"atom": "Al261", "bonds_angstrom": {"O286": 1.749, "O266": 1.749, "O225": 1.752, "O168": 1.82}, "bond_angles_degrees": [86.8, 97.9, 105.0, 107.2, 114.6, 145.3], "iao_charge": 1.3, "iao_charge_in_the_clean_stack": 1.19}, {"atom": "Al209", "bonds_angstrom": {"O212": 1.729, "O182": 1.815, "O242": 1.824, "O250": 1.845, "O204": 1.902}, "iao_charge": 1.3}, {"atom": "O252", "bonds_angstrom": {"Al183": 1.795, "Al255": 1.799, "Al233": 1.981}, "bond_angles_degrees": [94.6, 127.8, 129.9], "iao_charge": -0.89}, {"atom": "O230", "bonds_angstrom": {"Al186": 1.794, "Al269": 1.856, "Al208": 2.072}, "bond_angles_degrees": [87.8, 111.0, 123.1], "iao_charge": -0.88, "iao_charge_in_the_clean_stack": -0.89}], "new_bonds_angstrom": {"C2–Al263": 2.05, "C13–O286": 1.4, "O166–Al263": 2.02, "O167–Al277": 2.03, "O184–Al210": 2.11, "Al195–O283": 1.89, "Al197–O278": 2.17, "Al208–O230": 2.07, "O226–Al268": 2.04, "Al261–O286": 1.75}, "broken_bonds_angstrom": {"C2–O167": 2.83, "C13–Al261": 2.67, "Al209–O252": 2.4, "O230–Al279": 2.35, "Al263–O283": 4.13}, "largest_move_of_a_host_atom_angstrom": {"within 5 Å": 1.37, "beyond": 1.53}, "hirshfeld_spins": {"C13": 0.14, "C1": 0.12, "O166": 0.09}, "hyperfine_couplings_MHz": [{"atom": "O286", "isotope": "O-17", "isotropic": -17.2, "principal_values": [-51.6, -0.8, 0.8]}, {"atom": "C13", "isotope": "C-13", "isotropic": 13.0, "principal_values": [-6.8, -5.5, 51.3]}, {"atom": "Si16", "isotope": "Si-29", "isotropic": 40.1, "principal_values": [22.4, 47.5, 50.3]}, {"atom": "C1", "isotope": "C-13", "isotropic": 10.2, "principal_values": [-7.8, -7.0, 45.5]}], "localised_orbitals": [{"eV": 0.78, "spin": "down", "filling": 0.0, "largest_shares": {"C13": 0.14, "C1": 0.12, "O286": 0.08, "O166": 0.07}}], "included_correction_for_periodic_images_eV": 0.17, "near_atoms_angstrom": {"O286": [0.05, 0.06, 0.02], "C13": [-0.02, 0.15, 1.41], "Al261": [0.29, 1.57, -0.84], "O266": [-1.38, 1.84, -1.31], "Si25": [-1.78, -0.33, 1.93], "Si16": [1.32, -1.04, 2.1], "O166": [1.05, -2.52, -0.01], "Si28": [0.42, 1.92, 2.1], "O168": [1.77, 2.31, -0.08], "O229": [-0.95, -1.92, -2.04], "O225": [1.22, -2.31], "Al280": [-2.88, 1.01, -0.71], "Al263": [2.72, -1.49, -0.49], "C1": [0.81, -2.72, 1.36], "Al245": [-2.29, -2.02, -0.85], "C9": [-2.17, -2.02, 1.19], "C2": [2.93, -0.64, 1.35], "Al277": [1.93, -0.11, -2.85], "O167": [3.34, -0.06, -1.39], "Si18": [3.41, 1.12, 1.84], "Al214": [4.6, 1.15, -1.06], "Si17": [4.24, -1.76, 2.02], "O250": [2.75, -1.79, -4.81], "Al186": [3.33, -4.89], "O230": [-1.95, 1.89, -5.95], "Al208": [-3.21, 0.25, -5.79], "O212": [3.73, -3.98, -3.88], "Al255": [-0.17, -5.06, -4.39], "Al183": [2.45, 5.5, -3.46], "O252": [-5.08, -4.63], "Al209": [3.2, -3.47, -5.44], "O182": [1.8, -3.23, -6.58], "O242": [4.77, -2.94, -6.2], "Al269": [-2.69, 2.21, -7.62], "Al233": [1.5, -5.36, -6.59], "O204": [3.44, -5.11, -6.38]}}, "change of HSE06's formation energy in a cell of twice the area, eV": -0.03}, {"charge": "−2", "in_HSE06": {"net_spin_moment_mu_B": 0, "atoms": [{"atom": "O286", "bonds_angstrom": {"C13": 1.452, "Al261": 1.721}, "bond_angles_degrees": [112.8], "iao_charge": -0.67}, {"atom": "C2", "bonds_angstrom": {"Si16": 1.833, "Si17": 1.839, "Si18": 1.875, "Al263": 2.04}, "bond_angles_degrees": [98.2, 99.6, 107.3, 109.0, 111.2, 130.6], "iao_charge": -1.12, "iao_charge_in_the_clean_stack": -0.58}, {"atom": "O167", "bonds_angstrom": {"Al214": 1.785, "Al263": 1.819, "Al277": 1.985}, "bond_angles_degrees": [96.0, 130.4, 133.2], "iao_charge": -0.9, "iao_charge_in_the_clean_stack": -0.64}, {"atom": "C13", "bonds_angstrom": {"O286": 1.452, "Si16": 1.877, "Si25": 1.882, "Si28": 1.903}, "bond_angles_degrees": [104.2, 104.7, 109.4, 110.5, 112.8, 115.0], "iao_charge": -0.57, "iao_charge_in_the_clean_stack": -1.08}, {"atom": "Al261", "bonds_angstrom": {"O286": 1.721, "O266": 1.752, "O225": 1.759, "O168": 1.82}, "bond_angles_degrees": [86.4, 99.9, 105.6, 107.5, 116.8, 141.0], "iao_charge": 1.3, "iao_charge_in_the_clean_stack": 1.19}, {"atom": "O157", "bonds_angstrom": {"Si142": 1.652, "Al248": 1.852}, "bond_angles_degrees": [126.0], "iao_charge_in_the_clean_stack": -0.86}, {"atom": "Al268", "bonds_angstrom": {"O278": 1.845, "O257": 1.921, "O153": 1.941, "O152": 1.955, "O226": 1.994}, "iao_charge": 1.27, "iao_charge_in_the_clean_stack": 1.31}, {"atom": "Al209", "bonds_angstrom": {"O212": 1.724, "O182": 1.818, "O242": 1.824, "O250": 1.838, "O204": 1.9}, "iao_charge": 1.3}], "new_bonds_angstrom": {"C2–Al263": 2.04, "C13–O286": 1.45, "O166–Al263": 1.99, "O167–Al277": 1.99, "Al195–O283": 1.9, "Al197–O278": 2.12, "Al208–O230": 2.04, "O226–Al268": 1.99, "Al261–O286": 1.72}, "broken_bonds_angstrom": {"C2–O167": 2.83, "C13–Al261": 2.65, "O157–Al268": 2.29, "O230–Al279": 2.43, "Al248–O278": 2.32, "Al263–O283": 4.15}, "largest_move_of_a_host_atom_angstrom": {"within 5 Å": 1.36, "beyond": 1.52}, "near_atoms_angstrom": {"O286": [0.03, 0.01, 0.0], "C13": [-0.01, 0.17, 1.45], "Al261": [0.28, 1.5, -0.82], "Si25": [-1.76, -0.32, 1.93], "O266": [-1.36, 1.85, -1.31], "Si16": [-1.04], "O166": [1.09, -2.58, -0.03], "Si28": [0.4, 1.91], "O168": [1.75, 2.29, -0.09], "O229": [-1.93, -2.04], "O225": [1.21, -2.32], "Al280": [-2.86, 1.02, -0.7], "Al263": [2.7, -1.52, -0.48], "Al245": [-2.26, -0.83], "C9": [-2.16, -2.01, 1.2], "C1": [0.84, -2.75, 1.39], "C2": [2.92, -0.65, 1.36], "Al277": [1.95, -0.12, -2.82], "O167": [3.32, -0.07, -1.38], "Si18": [3.39, 1.1, 1.83], "Al214": [4.59, 1.14, -1.04], "Si17": [4.23, -1.76, 2.02], "O250": [2.77, -1.8, -4.83], "O212": [3.74, -3.98, -3.89], "Al209": [3.21, -3.47, -5.45], "O182": [1.8, -3.23, -6.57], "O242": [4.78, -2.94, -6.2], "O204": [3.44, -5.11, -6.39], "O226": [2.74, -1.17, -8.57], "O257": [4.43, 1.32, -8.5], "Al248": [-3.52, -0.64, -9.58], "O278": [-5.54, -1.29, -8.62], "Al268": [4.27, -0.31, -9.51], "O153": [3.3, 0.97, -10.6], "O152": [4.19, -1.89, -10.65], "O157": [-4.86, 0.12, -10.61], "Si142": [-4.67, 12.02]}}, "change of HSE06's formation energy in a cell of twice the area, eV": 0.05, "higher_forms_without_the_electronic_search": {"r²SCAN": [{"eV_higher": 0.49, "net_spin_moment_mu_B": 0, "new_bonds_angstrom": {"O166–Al263": 1.88, "Al261–O286": 1.74, "Al263–O286": 1.87, "Al277–O286": 1.78}, "broken_bonds_angstrom": {"Al263–O283": 3.59}}, {"eV_higher": 0.77, "net_spin_moment_mu_B": 0, "new_bonds_angstrom": {"O166–Al249": 2.28, "Al251–O286": 1.81, "Al261–O286": 1.74, "Al277–O286": 1.82}}, {"eV_higher": 0.91, "net_spin_moment_mu_B": 0, "new_bonds_angstrom": {"C1–O286": 1.47, "O166–Al207": 1.84, "O166–Al263": 1.86, "Al176–O178": 1.94, "Al251–O286": 1.9, "O256–Al261": 2.24, "Al263–O286": 1.88}, "broken_bonds_angstrom": {"C1–O166": 3.78, "Al263–O283": 3.44}}, {"eV_higher": 1.25, "net_spin_moment_mu_B": 0, "new_bonds_angstrom": {"Si16–O286": 1.9, "O166–Al263": 1.96, "Al195–O283": 2.06, "Al261–O286": 1.77, "Al263–O286": 1.78}, "broken_bonds_angstrom": {"Al263–O283": 4.09}}]}}], "to_add_to_HSE06's_formation_energies_eV": {"with O from amorphous Al₂O₃ that is in equilibrium with the element Al": 5.0}, "agreement_of_the_functionals": {"formation_energies_of_one_sign": "3 of 5"}, "run_times": ["r²SCAN relaxation in our DFT code, 26 runs (285 to 286 atoms): 49 to 445 s each on 16 vCPUs (AMD EPYC, AMD EPYC 9755, Intel Xeon, Intel Xeon 6975P-C).", "search of the defect's forms with the learned potential PET-MAD, 2 runs (286 atoms): 706 to 784 s each on 16 vCPUs (AMD EPYC).", "r²SCAN single point with a search for lower states in our DFT code, 6 runs (285 to 286 atoms): 80 to 341 s each on 16 vCPUs (AMD EPYC, Intel Xeon).", "r²SCAN rough single points on the proposed forms in our DFT code, 8 runs (286 atoms): 73 to 133 s each on 16 vCPUs (AMD EPYC, Intel Xeon, Intel Xeon 6975P-C).", "relaxations with a learned potential, and not DFT, 9 runs (286 atoms): 10 to 19 s each on one shared H100.", "HSE06 relaxation in our DFT code, 7 runs (285 to 286 atoms): 221 to 1,763 s each on 16 vCPUs (AMD EPYC, Intel Xeon, Intel Xeon 6975P-C).", "HSE06 single point with a search for lower states in our DFT code (285 atoms): 33 s on one H200.", "HSE06 single point with a search for lower states in our DFT code, 8 runs (286 atoms): 30 to 47 s each on one H100.", "HISS single point with a search for lower states in our DFT code, 5 runs (286 atoms): 43 to 53 s each on one H100.", "HISS single point with a search for lower states in our DFT code (285 atoms): 75 s on one H200.", "TASK single point with a search for lower states in our DFT code, 5 runs (286 atoms): 12 to 15 s each on one H100.", "TASK single point with a search for lower states in our DFT code (285 atoms): 85 s on 16 vCPUs (AMD EPYC).", "r²SCAN relaxation in our DFT code (285 atoms): 12 s on one H100.", "HSE06 relaxation in our DFT code, 6 runs (570 to 571 atoms): 29 to 74 s each on one H100."]}